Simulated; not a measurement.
{"formula": "Ba6BiP2I3", "space_group": "C2/m", "property": "Bader charges", "method": {"name": "r²SCAN+rVV10, with Bader's analysis of the density", "program": "our DFT code", "known_error": "In our tests on over 100 crystals, our DFT code's and VASP's mean charges of an element differed by 0.01 e in the median, and by about 0.3 e at most, in perchlorates, where our DFT code's match a calculation with all the electrons."}, "notes": ["A Bader charge is not an oxidation state: in a salt it's usually smaller, and in an alloy it also counts how the atoms share the space.", "Our own script averages the atoms' charges, and gives any maximum of the density on a bond between two like atoms of a non-metal or metalloid to those atoms.", "The values leave out spin–orbit coupling.", "The remaining notes are on the crystal's structure and ground state.", "Without spin–orbit coupling, the gap in r²SCAN+rVV10 of a compound of Pb, Bi or Po can be far wider than the real one, as it is in PbTe and Bi₂Te₃.", "With spin–orbit coupling a gap in r²SCAN+rVV10 is usually too narrow, so it needn't be nearer the real one than the gap without."], "structure": {"cell": {"a": 21.624, "b": 4.845, "c": 9.98, "beta": 105.34}, "sites": [["Ba", "4i", 0.1641, 0, 0.1202], ["Ba", "4i", 0.1782, 0, 0.5566], ["Ba", "4i", 0.4846, 0, 0.7558], ["Bi", "2a", 0, 0, 0], ["P", "4i", 0.3307, 0, 0.6614], ["I", "2c", 0, 0, 0.5], ["I", "4i", 0.3359, 0, 0.1682]], "relaxed_in": "r²SCAN+rVV10", "starting_structure": "a calculated one from the Alexandria database"}, "values": {"mean_charges_e": {"Ba": 1.35, "Bi": -1.77, "P": -1.91, "I": -0.83}, "mean_basin_volumes_Å3": {"Ba": 30.8, "Bi": 58.6, "P": 45.9, "I": 56.3}}, "ground_state": {"method": "r²SCAN+rVV10", "program": "our DFT code", "energy_above_hull_meV_per_atom": 13, "magnetic_order": "none"}, "run_times": {"this_property": ["Our DFT code, r²SCAN+rVV10 single point with Bader charges (12 atoms, 96 k-points): 21 s on 16 vCPUs (Intel Xeon)."]}}